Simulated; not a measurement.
{"material": "amorphous SiO₂/largely crystalline HfO₂ with an oxide layer of 75% Po and 25% Ta", "family": "dipole layers between amorphous silica and largely crystalline hafnia", "design": {"dopant": "Po", "codopant": "Ta", "share": 25}, "added_cations_1e14_per_cm2": {"Po": 5.44, "Ta": 1.81}, "method": "Learned potentials made this structure. NEP89 quenched the two films, and PET-MAD relaxed them, and then, with every mass set to 25 u, melted the middle of the stack at 5000 K, held it at 3200 K for 4.5 ps, cooled it to 1400 K in 9 ps and then to 100 K, and relaxed it. r²SCAN at 500 eV (PAW, Γ point, dipole correction) then relaxed it for up to 12 steps, towards 0.12 eV/Å. Atoms tagged 0 stayed where the potentials put them, and those tagged 2 moved as one body. The undoped stacks' and crystalline oxides' values were calculated beforehand in the DFT code, with the same PAW files. A threshold shift is the vacuum step of a blank, which is the same stack with a layer of HfO₂, less this stack's.", "check_against_measurements": "This method missed its check: for six elements, differences between mean shifts were 0.32 V off, where 0.25 was allowed and predicting no change gives 0.44. That supports a large change's direction, and not its size. The other quantities are unchecked. No measured shift was compared for Po.", "limits": "There is no silicon channel, gate metal or fixed charge, and the layer was put at the interface by hand. The potentials have no explicit long-range electrostatics. PET-MAD's energies favour large dipoles more than r²SCAN's do, so it probably exaggerates differences between layers. The slab's free faces can set its gap. The melt's height is fixed by an assumed volume for each oxide, which the added thickness mostly repeats.", "note": "This is one small glass. Its step scatters from glass to glass by 0.6 to 1.2 V, depending on the layer, so only the mean of many is a prediction. A state's shares are as the DFT code divides it among the atoms, and another division would give other shares.", "zero_of_the_shifts": "The blank only adds HfO₂ to HfO₂, which should shift nothing, yet its vacuum step lies 0.26 ± 0.05 V from that of the stack with no layer, for an unknown cause. So the zero of these shifts is unsure by about that much, and those from the blank were mostly more negative than the measured ones.", "threshold_shift_of_all_cells_V": {"mean": -0.857, "standard_error": 0.063, "cells": 126, "mean_from_the_stack_with_no_layer": -0.587}, "r2SCAN": {"vacuum_step_hafnia_less_silica_eV": -0.181, "slab_gap_eV": 2.593, "highest_filled_state_shares": {"O": 0.96, "Si": 0.0, "Hf": 0.04, "Ta": 0.0, "Po": 0.0}, "lowest_empty_state_shares": {"O": 0.47, "Si": 0.0, "Hf": 0.05, "Ta": 0.01, "Po": 0.46}, "threshold_shift_V": -1.438, "largest_force_left_eV_per_angstrom": 0.084, "dopants": {"Po": {"effective_coordination_number": 3.68, "oxygen_bond_angstrom": 2.086, "share_of_its_oxygens_on_Si": 0.43, "share_of_its_oxygens_on_Hf": 0.38}, "Ta": {"effective_coordination_number": 5.42, "oxygen_bond_angstrom": 1.972, "share_of_its_oxygens_on_Si": 0.33, "share_of_its_oxygens_on_Hf": 0.5}}, "Si_O_Si_bridges": 41, "oxygens_on_one_Si": 14, "O_O_bonds": 0}, "structure_from_the_learned_potentials": {"cell_angstrom": [10.5, 10.5, 30.0], "elements": "O O O O O O Si Si O Si Si O Si Si O O O Si O O O O O Si O Si O O O O O O Si O O Si Si Si O Si O O O O Si O O O Si O O Si Si Si O Si O O O Si O Si O O O Si O O O Si O O O Hf O Hf O O Hf O O O O O Hf Hf O O O O O O Hf O Hf O O O O Hf O O O O O O Hf Hf Hf Hf O O Hf O O O Hf Hf O O O Hf O O O Hf Hf Hf O Hf O O O Hf Hf O O Hf O O O O O Hf Ta O Po O O O O O Po Po O O O Po O O Po O O O O Po Ta O O", "tags": "0100101101011100000011111000011001011101100101010000111000100011111111112112211222121222121121121111222111121211222221222121222221211211121121111111111111111111111111111", "positions_angstrom": [[6.141, 8.973, 7.527], [8.707, 0.164, 11.369], [9.391, 1.949, 9.287], [10.166, 5.298, 6.481], [1.073, 7.843, 10.087], [6.963, 2.756, 8.639], [8.326, 3.213, 9.427], [3.203, 4.867, 11.767], [1.742, 6.793, 5.709], [4.691, 9.045, 10.706], [8.683, 5.002, 7.087], [9.624, 9.444, 13.521], [7.572, 3.857, 12.51], [0.716, 9.366, 13.328], [5.403, 3.307, 6.681], [3.148, 7.397, 7.885], [1.824, 9.548, 8.21], [3.17, 6.574, 6.481], [3.683, 3.306, 8.659], [4.172, 9.455, 9.276], [5.844, 9.966, 11.315], [5.045, 2.092, 10.616], [9.788, 6.368, 11.288], [3.56, 2.496, 10.091], [5.093, 7.516, 10.482], [0.199, 6.823, 6.231], [8.494, 9.266, 6.803], [4.538, 7.1, 5.752], [6.724, 8.22, 5.231], [2.649, 1.119, 10.243], [1.461, 9.588, 14.746], [7.877, 6.436, 6.865], [0.592, 8.653, 8.797], [3.466, 1.151, 12.77], [10.077, 9.801, 9.28], [9.016, 0.398, 9.78], [0.803, 6.971, 11.394], [5.326, 4.232, 16.904], [7.638, 0.006, 9.041], [8.182, 6.547, 11.562], [2.763, 3.456, 11.141], [3.407, 5.007, 6.732], [8.854, 4.558, 8.66], [8.047, 3.491, 10.983], [5.357, 8.448, 6.17], [7.779, 5.48, 12.732], [4.016, 9.436, 6.512], [1.151, 10.476, 12.213], [8.147, 7.855, 6.021], [7.968, 3.675, 6.401], [6.979, 1.038, 6.694], [7.304, 10.127, 7.514], [2.627, 0.274, 11.643], [5.566, 6.037, 10.052], [3.353, 9.305, 11.623], [4.506, 4.257, 7.648], [0.11, 7.644, 7.633], [5.345, 5.358, 8.561], [7.954, 8.093, 11.996], [3.329, 9.028, 7.96], [9.567, 7.525, 5.253], [6.842, 2.643, 7.029], [8.534, 3.011, 13.491], [2.481, 1.233, 16.153], [4.634, 5.204, 11.087], [8.323, 9.593, 12.552], [7.237, 10.152, 13.599], [0.978, 7.856, 12.756], [7.177, 6.126, 10.337], [1.127, 0.299, 15.825], [1.966, 5.868, 11.465], [6.665, 7.098, 18.806], [10.361, 3.608, 24.767], [6.965, 10.153, 15.641], [10.069, 5.369, 21.037], [10.359, 10.299, 23.241], [5.109, 9.181, 22.954], [6.764, 3.64, 17.266], [5.267, 6.479, 20.618], [5.108, 6.459, 22.755], [5.11, 3.929, 22.945], [6.857, 3.61, 24.764], [3.403, 2.47, 20.956], [8.609, 9.184, 22.948], [7.97, 2.105, 17.621], [6.859, 5.048, 23.235], [10.362, 6.415, 24.706], [10.357, 1.166, 24.718], [6.65, 2.433, 20.474], [1.608, 9.179, 22.95], [9.02, 5.836, 18.696], [5.24, 10.019, 19.514], [1.608, 7.707, 24.338], [3.273, 7.279, 15.378], [3.289, 3.848, 19.476], [8.61, 3.934, 22.952], [3.894, 7.538, 19.558], [1.654, 0.253, 19.191], [7.936, 8.894, 17.331], [5.113, 1.282, 20.618], [5.117, 1.208, 22.757], [8.609, 6.461, 22.752], [3.356, 8.855, 24.769], [0.226, 10.264, 17.031], [3.761, 5.12, 20.971], [6.73, 7.924, 21.021], [7.136, 9.257, 19.528], [1.609, 2.46, 24.343], [8.441, 6.576, 20.604], [5.108, 7.708, 24.341], [10.337, 2.709, 21.028], [9.702, 2.969, 16.919], [10.361, 5.046, 23.235], [3.36, 6.412, 24.71], [1.614, 6.456, 22.752], [10.357, 8.856, 24.765], [3.359, 10.293, 23.24], [10.407, 9.746, 18.981], [6.858, 6.416, 24.709], [6.859, 8.857, 24.767], [8.61, 1.214, 22.757], [1.515, 1.522, 20.732], [1.611, 3.927, 22.948], [0.769, 3.657, 14.021], [3.36, 3.606, 24.766], [3.36, 5.045, 23.236], [8.608, 7.711, 24.337], [5.111, 2.462, 24.339], [3.362, 1.164, 24.71], [8.526, 1.666, 20.725], [1.605, 1.207, 22.76], [7.067, 0.055, 21.14], [6.06, 3.412, 12.805], [6.859, 10.299, 23.242], [10.368, 4.177, 19.475], [3.278, 10.427, 21.147], [3.695, 9.865, 17.456], [8.61, 2.461, 24.344], [5.698, 5.486, 15.897], [10.334, 0.116, 20.97], [6.864, 1.166, 24.718], [1.708, 5.273, 18.922], [4.307, 2.01, 18.638], [3.255, 9.421, 19.399], [4.392, 0.993, 16.947], [3.38, 4.814, 13.398], [2.739, 3.121, 14.628], [4.532, 4.839, 18.184], [0.343, 1.362, 14.862], [6.25, 8.138, 15.521], [8.569, 0.474, 18.975], [0.542, 6.785, 16.658], [7.834, 6.792, 17.181], [2.327, 6.783, 17.744], [2.176, 4.635, 15.93], [6.888, 5.304, 21.043], [4.456, 3.051, 16.148], [4.963, 6.864, 14.541], [1.503, 2.935, 19.215], [8.716, 3.096, 19.223], [0.738, 5.769, 14.845], [9.062, 8.395, 19.83], [6.355, 0.715, 17.377], [5.179, 0.459, 15.218], [1.438, 8.282, 18.86], [5.556, 1.294, 12.46], [9.622, 2.812, 15.043], [8.225, 1.368, 15.67], [9.477, 4.887, 15.257]]}, "structure_after_r2SCAN": {"cell_angstrom": [10.5, 10.5, 30.0], "elements": "O O O O O O Si Si O Si Si O Si Si O O O Si O O O O O Si O Si O O O O O O Si O O Si Si Si O Si O O O O Si O O O Si O O Si Si Si O Si O O O Si O Si O O O Si O O O Si O O O Hf O Hf O O Hf O O O O O Hf Hf O O O O O O Hf O Hf O O O O Hf O O O O O O Hf Hf Hf Hf O O Hf O O O Hf Hf O O O Hf O O O Hf Hf Hf O Hf O O O Hf Hf O O Hf O O O O O Hf Ta O Po O O O O O Po Po O O O Po O O Po O O O O Po Ta O O", "tags": "0100101101011100000011111000011001011101100101010000111000100011111111112112211222121222121121121111222111121211222221222121222221211211121121111111111111111111111111111", "positions_angstrom": [[6.141, 8.973, 7.527], [8.746, 0.172, 11.354], [9.391, 1.949, 9.287], [10.166, 5.298, 6.481], [1.055, 7.823, 10.074], [6.963, 2.756, 8.639], [8.325, 3.21, 9.421], [3.288, 4.864, 11.755], [1.742, 6.793, 5.709], [4.715, 9.016, 10.689], [8.683, 5.002, 7.087], [9.697, 9.393, 13.493], [7.576, 3.84, 12.509], [0.79, 9.332, 13.285], [5.403, 3.307, 6.681], [3.148, 7.397, 7.885], [1.824, 9.548, 8.21], [3.17, 6.574, 6.481], [3.683, 3.306, 8.659], [4.172, 9.455, 9.276], [5.88, 9.901, 11.318], [5.096, 2.038, 10.61], [9.844, 6.282, 11.316], [3.624, 2.475, 10.092], [5.093, 7.485, 10.455], [0.199, 6.823, 6.231], [8.494, 9.266, 6.803], [4.538, 7.1, 5.752], [6.724, 8.22, 5.231], [2.693, 1.112, 10.249], [1.579, 9.563, 14.672], [7.877, 6.436, 6.865], [0.592, 8.653, 8.797], [3.526, 1.109, 12.776], [10.077, 9.801, 9.28], [9.024, 0.401, 9.767], [0.852, 6.919, 11.369], [5.492, 4.26, 16.702], [7.638, 0.006, 9.041], [8.232, 6.516, 11.537], [2.856, 3.434, 11.168], [3.407, 5.007, 6.732], [8.854, 4.558, 8.66], [7.994, 3.492, 10.962], [5.357, 8.448, 6.17], [7.729, 5.477, 12.693], [4.016, 9.436, 6.512], [1.186, 10.443, 12.162], [8.147, 7.855, 6.021], [7.968, 3.675, 6.401], [6.979, 1.038, 6.694], [7.304, 10.127, 7.514], [2.678, 0.256, 11.641], [5.619, 6.024, 10.041], [3.392, 9.278, 11.624], [4.506, 4.257, 7.648], [0.11, 7.644, 7.633], [5.345, 5.358, 8.561], [8.044, 8.074, 11.95], [3.329, 9.028, 7.96], [9.567, 7.525, 5.253], [6.842, 2.643, 7.029], [8.635, 3.06, 13.429], [2.666, 1.233, 16.019], [4.744, 5.166, 11.104], [8.406, 9.57, 12.514], [7.329, 10.17, 13.531], [1.045, 7.814, 12.72], [7.232, 6.153, 10.286], [1.3, 0.319, 15.721], [2.056, 5.857, 11.388], [6.782, 7.171, 18.656], [10.63, 3.693, 24.688], [7.147, 10.174, 15.593], [10.343, 5.462, 20.964], [10.628, 10.383, 23.163], [5.379, 9.265, 22.876], [6.93, 3.688, 17.13], [5.528, 6.579, 20.552], [5.378, 6.543, 22.676], [5.379, 4.013, 22.866], [7.126, 3.694, 24.686], [3.677, 2.552, 20.844], [8.878, 9.268, 22.87], [8.151, 2.176, 17.558], [7.128, 5.132, 23.156], [10.631, 6.499, 24.628], [10.626, 1.25, 24.64], [6.905, 2.482, 20.268], [1.877, 9.264, 22.871], [9.224, 5.916, 18.64], [5.47, 10.092, 19.44], [1.878, 7.791, 24.26], [3.461, 7.246, 15.343], [3.535, 3.933, 19.364], [8.879, 4.018, 22.874], [4.106, 7.601, 19.473], [1.908, 0.33, 19.111], [8.141, 8.924, 17.21], [5.367, 1.353, 20.55], [5.386, 1.292, 22.679], [8.878, 6.546, 22.674], [3.625, 8.939, 24.69], [0.44, 10.308, 16.955], [4.064, 5.191, 20.842], [7.013, 8.018, 20.911], [7.366, 9.355, 19.43], [1.878, 2.544, 24.265], [8.722, 6.685, 20.589], [5.378, 7.792, 24.263], [10.6, 2.796, 20.955], [9.893, 2.972, 16.8], [10.63, 5.13, 23.157], [3.629, 6.497, 24.632], [1.883, 6.541, 22.674], [10.627, 8.941, 24.687], [3.628, 10.378, 23.162], [10.644, 9.828, 18.914], [7.128, 6.5, 24.631], [7.129, 8.942, 24.689], [8.879, 1.298, 22.679], [1.786, 1.604, 20.655], [1.88, 4.011, 22.87], [0.898, 3.666, 13.928], [3.63, 3.691, 24.687], [3.629, 5.129, 23.157], [8.878, 7.796, 24.258], [5.38, 2.546, 24.261], [3.631, 1.249, 24.631], [8.797, 1.733, 20.642], [1.874, 1.291, 22.682], [7.332, 0.143, 21.045], [6.107, 3.305, 12.868], [7.129, 10.384, 23.164], [10.631, 4.247, 19.431], [3.534, 10.512, 21.067], [3.916, 9.898, 17.367], [8.879, 2.545, 24.265], [5.868, 5.462, 15.64], [10.568, 0.21, 20.867], [7.133, 1.251, 24.639], [1.951, 5.371, 18.881], [4.521, 2.065, 18.504], [3.493, 9.496, 19.332], [4.583, 1.04, 16.854], [3.446, 4.854, 13.373], [2.837, 3.121, 14.552], [4.662, 4.89, 17.944], [0.503, 1.365, 14.752], [6.39, 8.185, 15.402], [8.798, 0.537, 18.866], [0.748, 6.798, 16.624], [8.065, 6.824, 17.169], [2.554, 6.874, 17.712], [2.265, 4.546, 15.916], [7.16, 5.414, 20.944], [4.626, 3.053, 15.982], [5.134, 6.935, 14.446], [1.758, 3.004, 19.131], [8.999, 3.154, 19.11], [0.916, 5.768, 14.862], [9.296, 8.463, 19.696], [6.541, 0.733, 17.296], [5.369, 0.509, 15.107], [1.656, 8.358, 18.794], [5.61, 1.212, 12.466], [9.776, 2.835, 14.943], [8.388, 1.39, 15.59], [9.628, 4.931, 15.203]]}, "run_times": ["melt and quench of 2 cells with the learned potential PET-MAD, 64 runs (169 atoms): 2,143 to 4,948 s each on 4 vCPUs (AMD EPYC, Intel Xeon).", "r²SCAN relaxation, 128 runs (169 atoms): 543 to 2,041 s each on 16 vCPUs (AMD EPYC, Intel Xeon).", "HSE06 single point, 4 runs (169 atoms): 779 to 1,603 s each on 16 vCPUs (AMD EPYC)."]}